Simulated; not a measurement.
{"formula": "SrZr(PO4)2", "space_group": "P-1", "property": "point defect", "of": {"defect": "Ho on Sr's site"}, "method": {"name": "r²SCAN supercell at one k-point, searched from several starting structures in PBEsol, relaxed in VASP, given its energies by single points in our DFT code, corrected for its size, and set against HSE06's band edges, with the 4f electrons of Ho held in the core, as many as Ho³⁺ has", "program": "VASP 6.6.1 for the supercells' structures, with our DFT code for their energies, our DFT code for the band edges and the permittivity, and pydefect 0.10.1 for the correction", "known_error": "This sort of defect wasn't checked systematically, but donors' levels deeper than 0.1 eV were 0.4 eV from measured ones on average, and anion vacancies' 0.6 eV; any level at which the 4f shell of Ho gains or loses an electron is missing, and so is any charge that needs one; formation energies were 0.5 eV off for Schottky and Frenkel pairs, nearly all in halides, and a like calculation of neutral oxygen vacancies was 0.8 eV off. All those tests but the oxygen vacancies' had VASP's energies for the supercells, and not our DFT code's. The cells weren't relaxed again in our DFT code, which would usually change the energies only slightly. A capture's relaxation and emission peak are more sensitive to that."}, "notes": ["Charges from +1 to −1 were calculated, in a supercell of 96 atoms whose images lie 10.8 Å apart. There, at one mean-value k-point, away from Γ, VASP relaxed eleven defect structures with PBEsol, and then, with r²SCAN, the best at each charge that the defect held. A relaxation stops, often at its first step in the second functional, once it is predicted to gain under 4 meV more in the first or 8 meV in the second, and that gain is counted. One that runs out of steps may have up to 50 meV left. The size correction (after Kumagai and Oba) uses a static permittivity of 8.6 to 11.8 by axis.", "The remaining notes are on the crystal's structure and ground state.", "The gap in r²SCAN is typically 20 to 30% too narrow, by our tests."], "caution": "Some of these results are doubtful; see the notes after them.", "structure": {"cell": {"a": 5.143, "b": 7.753, "c": 7.911, "alpha": 92.6, "beta": 95.97, "gamma": 90.35}, "sites": [["Sr", "2i", 0.1988, 0.0241, 0.2705], ["Zr", "2i", 0.1614, 0.5268, 0.2224], ["P", "2i", 0.2847, 0.2492, 0.872], ["P", "2i", 0.2995, 0.7098, 0.6251], ["O", "2i", 0.0617, 0.6858, 0.7281], ["O", "2i", 0.0878, 0.2574, 0.7091], ["O", "2i", 0.192, 0.4175, 0.9663], ["O", "2i", 0.2387, 0.0872, 0.961], ["O", "2i", 0.2697, 0.5803, 0.4732], ["O", "2i", 0.3105, 0.8971, 0.5778], ["O", "2i", 0.4301, 0.7266, 0.1679], ["O", "2i", 0.4518, 0.3335, 0.2594]], "relaxed_in": "r²SCAN", "starting_structure": "a calculated one from the Materials Project"}, "values": {"host_band_gap_eV": 6.1, "stable_charges": [1, 0], "further_charges_may_be_stable": true, "transition_levels": [{"charges": "+1/0", "above_valence_band_eV": 4.69, "below_conduction_band_eV": 1.41, "kind": "electron localised at the defect"}], "formation_energy_with_fermi_level_at_valence_band_top_eV": {"+1": -2.39, "0": 2.3}, "formation_energy_with_fermi_level_in_mid_gap_eV": 0.66, "growth_for_these_energies": {"favours_the_defect": "most", "chemical_potentials_from_elements_at_0_K_eV": {"Ho": -5.77, "Sr": -4.21}, "in_equilibrium_with": ["elemental P", "solid Sr₃(PO₄)₂ from the Materials Project", "solid SrZr₄(PO₄)₆ from the Materials Project", "solid ZrO₂ from the Materials Project", "solid HoPO₄ from the Materials Project"]}, "unpaired_electrons_outside_4f_shells": {"+1": 0, "0": 1}, "capture_of_a_carrier": {"charge_before": 0, "captures": "hole", "zero_phonon_line_eV": 4.69, "relaxation_energy_eV": 1.08, "mean_phonon_energy_meV": 84, "huang_rhys_factor": null, "classical_barrier_to_nonradiative_capture_eV": 2.99, "emission_peak_if_radiative_eV": 3.6, "emission_width_at_300_K_eV": 0.74}}, "ground_state": {"method": "r²SCAN", "program": "our DFT code", "energy_above_hull_meV_per_atom": 5, "magnetic_order": "none"}, "notes_on_the_results": {"notes": ["Aligned by the mean electrostatic potential, HSE06's valence-band top lies 0.82 eV below r²SCAN's, and its conduction-band bottom 0.43 eV above r²SCAN's, whose gap is 4.85 eV with the supercell's settings. Unless it is said below, a deep level stays put while those edges move, so its depth changes by that edge's shift.", "The formation energies and levels are from single points in our DFT code with r²SCAN, at the same k-point, on the structures that VASP relaxed: the perfect cell's and the defect's at a charge of +1, and also as the trapped electron distorts it. The elements' energies are our DFT code's too, as the chemical potentials are. The structures, the spins, the orbitals that decide which states count and the relaxation that follows a capture are VASP's. So are r²SCAN's own gap and band edges above, and the energy by which the perfect crystal traps a carrier, which therefore compares only roughly with the energies here. Our DFT code holds the 4f electrons of Ho in the core too, with an f projector that was set by agreement with VASP.", "At the level (+1/0) the electron is localised on a single Zr (one with 7 O neighbours). Its energy is taken from the orbital that it fills, in the distorted cell with that orbital empty, since r²SCAN would spread it out, and moves with the conduction-band bottom from r²SCAN to HSE06. It isn't known whether the defect can turn negative, since no starting structure put a second electron into the first one's distortion.", "At a charge of +1, it has 8 O at 2.29 to 2.67 Å, where Sr had 9 O at 2.55 to 3.05 Å (of which 1 O is now 3.40 Å away). At a charge of 0 the defect has the localised electron. 88% of its orbital is on one Zr. The Zr's 7 bonds to O, of 2.02 to 2.29 Å, lengthen by between 0.02 and 0.15 Å.", "These energies put the crystal 5 meV per atom above its competing phases of other formulas, which is within the functional's error, so it is taken as level with them, which narrows the chemical potentials' range or fixes them.", "At a charge of 0 the defect can capture a hole from the valence-band top, which frees 4.69 eV. The atoms then move, by 3.5 amu^½ Å in mass-weighted distance, and give 1.08 eV to phonons, so the emission peaks at 3.60 eV. Of that relaxation, 0.39 eV is the correction for the cell's size, mostly for the ions' polarisation beyond it. The motion and its forces are only those within the cell. By the forces that set off that motion, the phonons' mean energy is 84 meV, and so the Huang–Rhys factor is 13. That makes the band 0.71 eV wide at half its height in the cold, and 0.74 eV at 300 K. The two states' parabolas cross 3.0 eV up, which is the classical barrier to capture without light. Any error in HSE06's gap passes into these energies. Stiff modes rule the phonons' mean energy, and far softer ones the atoms' motion, so that Huang–Rhys factor can't be trusted. This isn't the light of a transition within Ho's own d or f shells, which wasn't calculated. The hole is taken from its band's edge, though by this method it first traps itself in this crystal, by 1.15 eV, which would lower the zero-phonon line by as much. In our tests in GaN, this method's emission peaks were 0.15 to 0.9 eV too low.", "The 4f electrons of Ho are held in the core, so any band edge, level or trapping that they would bring is left out. At a charge of −1 the extra electrons spread widely from each of the search's usual starting structures that settled in PBEsol, whose conduction band lies too low. A DX centre isn't ruled out.", "By this method an electron also traps itself in the perfect crystal, by 0.94 eV, so no more than the rest of its depth binds it to the defect.", "O₂ is taken as no richer than at 1000 K and 1 bar, and all else is at 0 K. With the Fermi level less than 2.39 eV above the valence-band top its energy is below zero, so it would form until it had pushed the Fermi level back.", "Only the nearest neighbours are listed, so longer bonds may be left out. HSE06 often makes so wide a gap too narrow, by a few tenths of an eV or, in the widest, by over 2 eV, so levels may lie further from one edge or both than is given, and one just inside the true gap may be missed. The edges' error also passes into the formation energies of charged states, and of those with a shallow or localised carrier."]}, "run_times": {"this_property": ["Our DFT code, r²SCAN single point (24 atoms, 36 k-points): 18 s on 4 vCPUs (Intel Xeon).", "Our DFT code, HSE06 single point with band energies (24 atoms, 16 k-points, bands at 2 k-points): 95 s on 16 vCPUs (AMD EPYC).", "Our DFT code, r²SCAN single point with band energies (24 atoms, 64 k-points, bands at 4 k-points): 11 s on 16 vCPUs (AMD EPYC).", "Our DFT code, r²SCAN DFPT Γ-point phonons, permittivity and Born charges with their ground state (24 atoms, 36 k-points, further k-points of its own for the field's response): 63 s on 16 vCPUs (AMD EPYC).", "pydefect, finite-size charge corrections, 20 runs: 2 to 5 s each on 4 vCPUs, summing to 55 s.", "Our DFT code, r²SCAN single point, 2 runs (96 atoms, 1 k-point, charged cell): 57 to 86 s each on 16 vCPUs (Intel Xeon).", "Our DFT code, r²SCAN single point (96 atoms, 1 k-point): 51 s on 4 vCPUs (Intel Xeon).", "Our DFT code, r²SCAN single point with band energies (24 atoms, 64 k-points, bands at 14 k-points): 41 s on 4 vCPUs (Intel Xeon).", "Its runs, timed or not, include those on the perfect crystal, and any on an element, but not those behind its hull of competing phases."]}}